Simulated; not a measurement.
{"formula": "MgMnIn4Se8", "space_group": "R3m", "property": "surface energy and work function", "of": {"face": "(0 0 0 1)", "terminations": ["In, with 4 Se at 0.72 Å beneath it as cut", "Mn, with Mg at 0.81 Å beneath it as cut"]}, "method": {"name": "r²SCAN+rVV10 on a slab", "program": "dft", "known_error": "In our r²SCAN tests on four faces of Fe and Ni, work functions were 0.25 to 1.0 eV too low, and Fe's mean surface energy matched measurement; other magnets' are untested."}, "notes": ["The slab was started in the crystal's magnetic order, and no other was tried at the face.", "The surface stress is rough: in our test on one face of a metal, it went from 0.8 to 1.9 N/m with the mesh and the thickness.", "The moments are sizes, for each element's outermost atoms, however deep those lie. Each is within a sphere whose radius is about 0.4 of its atom's shortest bond, so a change in that bond at the face changes the value by that alone.", "The cut breaks 5.4 Mn–Se (2.71 Å), 1.8 In–Se (2.66 Å) and 1.8 Mg–Se (2.60 Å) bonds per nm², for the two new faces together.", "The slab's two sides differ, so its energy and stress are their means, and any pair of numbers is in the order of the terminations.", "The slab is bare and stoichiometric. A learned potential (PET-OMat) chose its cut and starting positions, from which r²SCAN+rVV10 relaxed it, with its middle held. A reconstruction may have been missed, and no other thickness was tried.", "The remaining notes are on the crystal's structure and ground state.", "r²SCAN+rVV10 can give a metal moments that are too large, or that the real one lacks, and can choose the wrong order."], "caution": "Some of these results are doubtful; see the notes after them.", "structure": {"cell": {"a": 7.992, "c": 19.365}, "sites": [["Mg", "3a", 0, 0, 0], ["Mn", "3a", 0, 0, 0.3754], ["In", "3a", 0, 0, 0.7613], ["In", "9b", 0.1622, 0.8378, 0.2149], ["Se", "3a", 0, 0, 0.1343], ["Se", "3a", 0, 0, 0.6241], ["Se", "9b", 0.1516, 0.8484, 0.4642], ["Se", "9b", 0.1771, 0.8229, 0.9624]], "relaxed_in": "r²SCAN+rVV10", "starting_structure": "a calculated one from the Alexandria database", "slab": {"atoms": 56, "thickness_A": 12.9, "surface_cell": {"a": 7.99, "b": 13.84, "gamma": 90.0}}}, "values": {"mean_surface_energy_J_per_m2": 0.62, "work_function_eV": [6.21, 3.83], "mean_tensile_surface_stress_averaged_over_directions_N_per_m": 0.1, "outer_atoms_move_out_from_slab_middle_A": [{"In": -1.02}, {"Mn": -0.52}], "moment_within_spheres_of_topmost_atoms_μB": [{"Mn": 4.31}, {"Mn": 4.2}], "their_moment_within_spheres_in_the_crystal_μB": [{"Mn": 4.37}, {"Mn": 4.37}]}, "ground_state": {"method": "r²SCAN+rVV10", "program": "dft", "energy_above_hull_meV_per_atom": 15, "magnetic_order": "antiferromagnetic"}, "notes_on_the_results": {"notes": ["Relaxing moves Mg atoms by up to 1.5 Å, so the values are of a face that has rearranged, and may no longer end as it was cut.", "The slab has a gap of 0.11 eV, at whose middle the Fermi level is taken.", "Another cut of this face gives 0.76 J/m², as the mean of its two sides.", "The remaining notes are on the crystal's structure and ground state.", "The ground state's bands, in r²SCAN+rVV10, touch or overlap only slightly, and that functional can close a real gap."]}, "run_times": {"this_property": ["The learned potential PET-OMat, first guess at the structure, which DFT may not use (28 atoms): 9 s on 4 vCPUs (AMD EPYC).", "The learned potential PET-OMat, screening and relaxations of candidate slabs, 3 runs (at most 96 atoms): from 1.8 min (1 face) to 2.7 min (7 faces) on 16 vCPUs (AMD EPYC), summing to 6.8 min.", "r²SCAN+rVV10 relaxation in a fixed cell, 6 runs (spin-polarised, cell with vacuum): from 69 s (28 atoms, 25 k-points, 5 steps) to 22 min (56 atoms, 15 k-points, 13 steps) on 16 vCPUs, summing to 59 min.", "r²SCAN+rVV10 single point, 10 runs (spin-polarised): from 3.0 min (28 atoms, 308 k-points) to 20 min (56 atoms, 168 k-points) on 16 vCPUs, summing to 68 min.", "r²SCAN+rVV10 single point with band energies, 2 runs (56 atoms, 28 k-points, bands at 14 k-points, spin-polarised, cell with vacuum): 5.6 to 11 min each on 16 vCPUs.", "Together these used 40 vCPU-hours.", "These runs were for 6 cuts of its faces together."]}}